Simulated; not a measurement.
{"formula": "LiHSeO3", "space_group": "P2_12_12_1", "property": "electric field gradients and quadrupole couplings", "method": {"name": "r²SCAN", "program": "dft", "known_error": "In our tests on 74 crystals, 83 quadrupole couplings of various elements lay typically 10% from the measured ones, and within 25% four times in five, though small ones can be far off."}, "notes": ["The gradients are for atoms at rest. Vzz is the tensor's principal value of largest size. A coupling is the size of eQVzz/h, for the isotope's tabulated quadrupole moment Q (Stone, IAEA, INDC(NDS)-0833, 2021). A site's number counts its element's sites in the structure's order.", "Our tests had no ²H. Where water or a CH₃, NH₃ or NH₄ group turns, a measured coupling is an average, and can be far smaller.", "The remaining notes are on the crystal's structure and ground state.", "The gap in r²SCAN is typically 20 to 30% too narrow, by our tests."], "values": {"sites": {"Li": {"Vzz_1e21_V_per_m2": 0.101, "asymmetry": 0.35, "Vzz_axis": "towards a neighbouring O", "isotope": "7Li", "quadrupole_coupling_size_MHz": 0.097, "highest_NQR_line_MHz": 0.05}, "H": {"Vzz_1e21_V_per_m2": 2.48, "asymmetry": 0.2, "isotope": "2H", "quadrupole_coupling_size_MHz": 0.171, "highest_NQR_line_MHz": 0.137}, "Se": {"Vzz_1e21_V_per_m2": -37.5, "asymmetry": 0.41}, "O1": {"Vzz_1e21_V_per_m2": 14.3, "asymmetry": 0.25, "isotope": "17O", "quadrupole_coupling_size_MHz": 8.88, "highest_NQR_line_MHz": 2.63}, "O2": {"Vzz_1e21_V_per_m2": -13.0, "asymmetry": 0.76, "isotope": "17O", "quadrupole_coupling_size_MHz": 8.02, "highest_NQR_line_MHz": 2.21}, "O3": {"Vzz_1e21_V_per_m2": 13.6, "asymmetry": 0.11, "isotope": "17O", "quadrupole_coupling_size_MHz": 8.45, "highest_NQR_line_MHz": 2.53}}}, "structure": {"cell": {"a": 5.058, "b": 5.223, "c": 11.191}, "sites": [["Li", "4a", 0.0067, 0.0666, 0.1671], ["H", "4a", 0.0174, 0.0626, 0.5803], ["Se", "4a", 0.1182, 0.4845, 0.6027], ["O", "4a", 0.1424, 0.4135, 0.1929], ["O", "4a", 0.1808, 0.1437, 0.6155], ["O", "4a", 0.2366, 0.5422, 0.4658]], "relaxed_in": "r²SCAN", "starting_structure": "a calculated one from the Materials Project"}, "ground_state": {"method": "r²SCAN", "program": "dft", "energy_above_hull_meV_per_atom": 0, "magnetic_order": "none"}, "run_times": {"this_property": ["r²SCAN single point with electric field gradients (24 atoms, 144 k-points): 9 s on 16 vCPUs (AMD EPYC)."]}}